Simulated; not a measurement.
{"formula": "Yb3Al5O12", "space_group": "Ia-3d", "property": "electric field gradients and quadrupole couplings", "method": {"name": "r²SCAN", "program": "dft", "known_error": "In our tests on 74 crystals, none a known magnet or with a U, 83 quadrupole couplings lay typically 10% from the measured ones, but small ones can be far off, and in four salts with nearly degenerate d orbitals Fe's Mössbauer splittings were mostly 1.6 to 3 times too large."}, "notes": ["The gradients are for atoms at rest. Vzz is the tensor's principal value of largest size. A coupling is the size of eQVzz/h, for the isotope's tabulated quadrupole moment Q (Stone, IAEA, INDC(NDS)-0833, 2021). A site's number counts its element's sites in the structure's order.", "Spin–orbit coupling is left out, which can move the gradients at and beside Yb. In our tests it moved some heavy elements' by next to nothing, and Bi's in Bi₂Se₃ by over half.", "The gradients are those of the magnetic state, whose order, uneven filling of the orbitals or slight distortion can give a site a gradient or an asymmetry that the structure's symmetry forbids. Where it makes a site's atoms differ, the largest is given. An NQR line leaves out the hyperfine field of that order, which would split it.", "The remaining notes are on the crystal's structure and ground state.", "r²SCAN binds trivalent Yb too weakly, by about 0.6 eV for each Yb atom beyond its usual error, and divalent YbCl₂ by 0.4, in our tests against measurement. It also puts Yb's filled 4f levels too high, which narrows the gap of a compound of divalent Yb or closes it.", "Beside the open 4f shell of trivalent Ce, Eu or Yb, the gap in r²SCAN usually opens at the 4f levels, and was 4 to 8 times too narrow in our tests on five oxides.", "With spin–orbit coupling a gap in r²SCAN is usually too narrow, so it needn't be nearer the real one than the gap without.", "r²SCAN can choose the wrong magnetic order, or give one to a crystal that really has none."], "caution": "Some of these results are doubtful; see the notes after them.", "structure": {"cell": {"a": 11.916}, "sites": [["Yb", "24c", 0.125, 0, 0.25], ["Al", "16a", 0, 0, 0], ["Al", "24d", 0.375, 0, 0.25], ["O", "96h", 0.0301, 0.0519, 0.6493]], "relaxed_in": "r²SCAN", "starting_structure": "a measured one from the Crystallography Open Database"}, "values": {"sites": {"Yb": {"Vzz_1e21_V_per_m2": null}, "Al1": {"Vzz_1e21_V_per_m2": -0.25, "asymmetry": 0.0, "Vzz_axis": "along ⟨111⟩", "isotope": "27Al", "quadrupole_coupling_size_MHz": 0.87, "highest_NQR_line_MHz": 0.261}, "Al2": {"Vzz_1e21_V_per_m2": -1.48, "asymmetry": 0.0, "Vzz_axis": "along ⟨100⟩", "isotope": "27Al", "quadrupole_coupling_size_MHz": 5.23, "highest_NQR_line_MHz": 1.57}, "O": {"Vzz_1e21_V_per_m2": 2.08, "asymmetry": 0.92, "isotope": "17O", "quadrupole_coupling_size_MHz": 1.29, "highest_NQR_line_MHz": 0.346}}}, "ground_state": {"method": "r²SCAN", "program": "dft", "energy_above_hull_meV_per_atom": 0, "magnetic_order": "antiferromagnetic", "kind_of_order_is_decided_in_this_method": false}, "notes_on_the_results": {"notes": ["In 10²¹ V/m², Vzz comes out as −10.2 (asymmetry 0.35) at Yb. That isn't given as a value, since the f shell may be partly filled, and this calculation can't be relied on for which of its orbitals are filled.", "By Löwdin's projections, Al1's p orbital along the axis of Vzz holds 0.43 electrons, and the two across it 0.41 each on average; Al2's p orbital along the axis of Vzz holds 0.44 electrons, and the two across it 0.38 each on average. These counts move charge from anions to cations, so they compare only between sites with like neighbours, and to about 0.03 electron. In our tests an imbalance of under 0.2 electron followed the gradient poorly.", "Where the asymmetry is near 1, Vzz's sign and axis say little.", "The remaining notes are on the crystal's structure and ground state.", "The magnetic order is undecided, since the lowest states are too close to rank with confidence.", "The gap depends on the order: in r²SCAN and on the same k-points, another state, with a net moment of 3.0 μB per formula unit, has a gap that is 0.09 eV narrower.", "The ground state's band edges weren't searched for again with spin–orbit coupling, so its gap with that may be too wide."]}, "run_times": {"this_property": ["r²SCAN single point with electric field gradients (80 atoms, 4×4×4 k-mesh, spin-polarised): 3.0 min on 16 vCPUs (Intel Xeon).", "r²SCAN single point (80 atoms, 4×4×4 k-mesh, spin-polarised): 2.4 min on 16 vCPUs (AMD EPYC).", "Together these used 87 vCPU-minutes."]}}